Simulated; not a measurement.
{"series": "Mo on Sn in Zn₂SnO₄", "what_changes": "the dopant's concentration, and with it the shape of its ordered array", "about": "These values are gathered from the members' own records, and the series may have further members that aren't given here. A pair of members is compared in the methods that have both. The methods disagree on it if two put it in opposite orders, each by more than any stated margin, and it's otherwise too close to tell if one is within that margin. Signs are counted likewise. A percentage is null where the mean size is within the margin. Agreement between methods doesn't show that they're right.", "quantities": [{"quantity": "free electrons for each dopant, with holes negative", "methods_and_checks": ["Plane-wave PAW calculations in VASP 6.6.1 (our patched build) of ordered supercells with the undoped lattice, on r²SCAN's structures (with rVV10 in a layered host), with no spin–orbit coupling. Our own script unfolds their bands onto the host's."], "members": [{"member": "6.25% of the Sn sites (7.7×10²⁰ cm⁻³)", "note": "In r²SCAN, TASK and LAK it has a moment. In r²SCAN, TASK and LAK other states lie between the host's edges, so the cell's own gap is narrower.", "r²SCAN": 0.0, "TASK": 0.0, "LAK": 0.0}, {"member": "12.5% of the Sn sites (1.5×10²¹ cm⁻³)", "note": "In HSE06, r²SCAN, TASK and LAK it has a moment. In HSE06, r²SCAN, TASK and LAK other states lie between the host's edges, so the cell's own gap is narrower.", "HSE06": 0.0, "r²SCAN": 0.0, "TASK": 0.0, "LAK": 0.0}, {"member": "25% of the Sn sites (3.1×10²¹ cm⁻³)", "note": "In HSE06, r²SCAN, TASK and LAK it has a moment. In HSE06, r²SCAN, TASK and LAK other states lie between the host's edges, so the cell's own gap is narrower.", "HSE06": 0.0, "r²SCAN": 0.0, "TASK": 0.0, "LAK": 0.0}], "agreement": {"margin": 0.15, "all methods": {"on_each_member's_sign": {"agree": 0, "disagree": 0, "too_close_to_tell": 3}, "on_each_pair's_order": {"agree": 0, "disagree": 0, "too_close_to_tell": 3}}, "TASK against r²SCAN": {"on_each_member's_sign": {"agree": 0, "disagree": 0, "too_close_to_tell": 3}, "on_each_pair's_order": {"agree": 0, "disagree": 0, "too_close_to_tell": 3}, "mean_difference": 0.0, "mean_absolute_difference_as_percent_of_the_mean_size": null, "mean_absolute_difference_in_changes_between_members_as_percent_of_their_mean_size": null}, "LAK against r²SCAN": {"on_each_member's_sign": {"agree": 0, "disagree": 0, "too_close_to_tell": 3}, "on_each_pair's_order": {"agree": 0, "disagree": 0, "too_close_to_tell": 3}, "mean_difference": 0.0, "mean_absolute_difference_as_percent_of_the_mean_size": null, "mean_absolute_difference_in_changes_between_members_as_percent_of_their_mean_size": null}, "HSE06 against r²SCAN": {"on_each_member's_sign": {"agree": 0, "disagree": 0, "too_close_to_tell": 2}, "on_each_pair's_order": {"agree": 0, "disagree": 0, "too_close_to_tell": 1}, "mean_difference": 0.0, "mean_absolute_difference_as_percent_of_the_mean_size": null, "mean_absolute_difference_in_changes_between_members_as_percent_of_their_mean_size": null}}}, {"quantity": "the gap between the cell's own filled and empty bands, at the undoped lattice, in eV", "methods_and_checks": ["Plane-wave PAW calculations in VASP 6.6.1 (our patched build) of ordered supercells with the undoped lattice, on r²SCAN's structures (with rVV10 in a layered host), with no spin–orbit coupling. Our own script unfolds their bands onto the host's. It's over the k-points that were run, and counts the dopant's own bands. It's negative where they overlap, and isn't given where the carriers are clearly free or a band is partly filled."], "members": [{"member": "6.25% of the Sn sites (7.7×10²⁰ cm⁻³)", "note": "In r²SCAN, TASK and LAK it has a moment. In r²SCAN, TASK and LAK other states lie between the host's edges, so the cell's own gap is narrower.", "r²SCAN": 0.223, "TASK": 0.771, "LAK": 0.605}, {"member": "12.5% of the Sn sites (1.5×10²¹ cm⁻³)", "note": "In HSE06, r²SCAN, TASK and LAK it has a moment. In HSE06, r²SCAN, TASK and LAK other states lie between the host's edges, so the cell's own gap is narrower.", "HSE06": 1.505, "r²SCAN": 0.275, "TASK": 0.74, "LAK": 0.659}, {"member": "25% of the Sn sites (3.1×10²¹ cm⁻³)", "note": "In HSE06, r²SCAN, TASK and LAK it has a moment. In HSE06, r²SCAN, TASK and LAK other states lie between the host's edges, so the cell's own gap is narrower.", "HSE06": 1.601, "r²SCAN": 0.373, "TASK": 0.55, "LAK": 0.727}], "agreement": {"margin": 0.01, "all methods": {"on_each_member's_sign": {"agree": 3, "disagree": 0}, "on_each_pair's_order": {"agree": 0, "disagree": 3}}, "TASK against r²SCAN": {"on_each_member's_sign": {"agree": 3, "disagree": 0}, "on_each_pair's_order": {"agree": 0, "disagree": 3}, "mean_difference": 0.397, "mean_absolute_difference_as_percent_of_the_mean_size": 136.6, "mean_absolute_difference_in_changes_between_members_as_percent_of_their_mean_size": 247.3}, "LAK against r²SCAN": {"on_each_member's_sign": {"agree": 3, "disagree": 0}, "on_each_pair's_order": {"agree": 3, "disagree": 0}, "mean_difference": 0.373, "mean_absolute_difference_as_percent_of_the_mean_size": 128.6, "mean_absolute_difference_in_changes_between_members_as_percent_of_their_mean_size": 20.0}, "HSE06 against r²SCAN": {"on_each_member's_sign": {"agree": 2, "disagree": 0}, "on_each_pair's_order": {"agree": 1, "disagree": 0}, "mean_difference": 1.23, "mean_absolute_difference_as_percent_of_the_mean_size": 379.3, "mean_absolute_difference_in_changes_between_members_as_percent_of_their_mean_size": 2.0}}}, {"quantity": "the change in the gap between the host's band edges, at the undoped lattice, in eV", "methods_and_checks": ["Plane-wave PAW calculations in VASP 6.6.1 (our patched build) of ordered supercells with the undoped lattice, on r²SCAN's structures (with rVV10 in a layered host), with no spin–orbit coupling. Our own script unfolds their bands onto the host's. None of these functionals has the carriers' dynamical screening, which narrows a real doped crystal's gap, and only the hybrid has part of their exchange. The gap's narrowing by carriers missed our check: for Si in β-Ga₂O₃ and Zn in GaAs, HSE06 gave only about 12% of that inferred from measurements, and the meta-GGAs about 5%. It missed our check on the differences between one host's dopants. The array's shape matters. For 147 dopants in two shapes of cell, scaled to one concentration, r²SCAN's change of gap differed by a median of 0.012 eV (28% of it), and for one in ten by over 0.04 eV, or more than its own size. The edges are the host's own, at 0.56 of the way from Γ to Z and at Γ, and each is the mean of any states that the dopant splits, at one k-point of the cell. Its own states, a split-off one or another valley may lie further into the gap."], "members": [{"member": "6.25% of the Sn sites (7.7×10²⁰ cm⁻³)", "note": "In r²SCAN, TASK and LAK it has a moment. In r²SCAN, TASK and LAK other states lie between the host's edges, so the cell's own gap is narrower.", "r²SCAN": 0.082, "TASK": 0.088, "LAK": 0.079}, {"member": "12.5% of the Sn sites (1.5×10²¹ cm⁻³)", "note": "In HSE06, r²SCAN, TASK and LAK it has a moment. In HSE06, r²SCAN, TASK and LAK other states lie between the host's edges, so the cell's own gap is narrower.", "HSE06": 0.163, "r²SCAN": 0.169, "TASK": 0.18, "LAK": 0.162}, {"member": "25% of the Sn sites (3.1×10²¹ cm⁻³)", "note": "In HSE06, r²SCAN, TASK and LAK it has a moment. In HSE06, r²SCAN, TASK and LAK other states lie between the host's edges, so the cell's own gap is narrower.", "HSE06": 0.308, "r²SCAN": 0.319, "TASK": 0.343, "LAK": 0.296}], "agreement": {"margin": 0.01, "all methods": {"on_each_member's_sign": {"agree": 3, "disagree": 0}, "on_each_pair's_order": {"agree": 3, "disagree": 0}}, "TASK against r²SCAN": {"on_each_member's_sign": {"agree": 3, "disagree": 0}, "on_each_pair's_order": {"agree": 3, "disagree": 0}, "mean_difference": 0.0137, "mean_absolute_difference_as_percent_of_the_mean_size": 7.2, "mean_absolute_difference_in_changes_between_members_as_percent_of_their_mean_size": 7.6}, "LAK against r²SCAN": {"on_each_member's_sign": {"agree": 3, "disagree": 0}, "on_each_pair's_order": {"agree": 3, "disagree": 0}, "mean_difference": -0.011, "mean_absolute_difference_as_percent_of_the_mean_size": 5.8, "mean_absolute_difference_in_changes_between_members_as_percent_of_their_mean_size": 8.4}, "HSE06 against r²SCAN": {"on_each_member's_sign": {"agree": 2, "disagree": 0}, "on_each_pair's_order": {"agree": 1, "disagree": 0}, "mean_difference": -0.0085, "mean_absolute_difference_as_percent_of_the_mean_size": 3.5, "mean_absolute_difference_in_changes_between_members_as_percent_of_their_mean_size": 3.3}}}, {"quantity": "the change in the gap once the lattice is free, in eV", "methods_and_checks": ["Plane-wave PAW calculations in VASP 6.6.1 (our patched build) of ordered supercells with the undoped lattice, on r²SCAN's structures (with rVV10 in a layered host), with no spin–orbit coupling. Our own script unfolds their bands onto the host's. None of these functionals has the carriers' dynamical screening, which narrows a real doped crystal's gap, and only the hybrid has part of their exchange. The gap's narrowing by carriers missed our check: for Si in β-Ga₂O₃ and Zn in GaAs, HSE06 gave only about 12% of that inferred from measurements, and the meta-GGAs about 5%. It missed our check on the differences between one host's dopants. The array's shape matters. For 147 dopants in two shapes of cell, scaled to one concentration, r²SCAN's change of gap differed by a median of 0.012 eV (28% of it), and for one in ten by over 0.04 eV, or more than its own size. The edges are the host's own, at 0.56 of the way from Γ to Z and at Γ, and each is the mean of any states that the dopant splits, at one k-point of the cell. Its own states, a split-off one or another valley may lie further into the gap. To that is added the undoped host's change of gap, in r²SCAN, under the strain that would free the doped cell."], "members": [{"member": "6.25% of the Sn sites (7.7×10²⁰ cm⁻³)", "note": "In r²SCAN, TASK and LAK it has a moment. In r²SCAN, TASK and LAK other states lie between the host's edges, so the cell's own gap is narrower.", "r²SCAN": 0.084, "TASK": 0.09, "LAK": 0.081}, {"member": "12.5% of the Sn sites (1.5×10²¹ cm⁻³)", "note": "In HSE06, r²SCAN, TASK and LAK it has a moment. In HSE06, r²SCAN, TASK and LAK other states lie between the host's edges, so the cell's own gap is narrower.", "HSE06": 0.166, "r²SCAN": 0.172, "TASK": 0.183, "LAK": 0.166}, {"member": "25% of the Sn sites (3.1×10²¹ cm⁻³)", "note": "In HSE06, r²SCAN, TASK and LAK it has a moment. In HSE06, r²SCAN, TASK and LAK other states lie between the host's edges, so the cell's own gap is narrower.", "HSE06": 0.315, "r²SCAN": 0.326, "TASK": 0.35, "LAK": 0.303}], "agreement": {"margin": 0.01, "all methods": {"on_each_member's_sign": {"agree": 3, "disagree": 0}, "on_each_pair's_order": {"agree": 3, "disagree": 0}}, "TASK against r²SCAN": {"on_each_member's_sign": {"agree": 3, "disagree": 0}, "on_each_pair's_order": {"agree": 3, "disagree": 0}, "mean_difference": 0.0137, "mean_absolute_difference_as_percent_of_the_mean_size": 7.0, "mean_absolute_difference_in_changes_between_members_as_percent_of_their_mean_size": 7.4}, "LAK against r²SCAN": {"on_each_member's_sign": {"agree": 3, "disagree": 0}, "on_each_pair's_order": {"agree": 3, "disagree": 0}, "mean_difference": -0.0107, "mean_absolute_difference_as_percent_of_the_mean_size": 5.5, "mean_absolute_difference_in_changes_between_members_as_percent_of_their_mean_size": 8.3}, "HSE06 against r²SCAN": {"on_each_member's_sign": {"agree": 2, "disagree": 0}, "on_each_pair's_order": {"agree": 1, "disagree": 0}, "mean_difference": -0.0085, "mean_absolute_difference_as_percent_of_the_mean_size": 3.4, "mean_absolute_difference_in_changes_between_members_as_percent_of_their_mean_size": 3.2}}}, {"quantity": "the lattice's mean linear strain over the dopants' density, in Å³", "methods_and_checks": ["r²SCAN in VASP 6.6.1 (our patched build): the stress of an ordered supercell, relaxed at the undoped lattice, over the host's stiffness. Against measured lattices, for 17 dopants in Si, Ge, diamond, GaAs, GaSb and two oxides, the median error in the strain over the dopants' density was 0.25 Å³, or 9%, with every sign right, which passed our check. In those oxides, Nb's in SrTiO₃ was 1% too large, and Sn's in In₂O₃ 37% too small. It has no layered host."], "members": [{"member": "6.25% of the Sn sites (7.7×10²⁰ cm⁻³)", "note": "In r²SCAN, TASK and LAK it has a moment. In r²SCAN, TASK and LAK other states lie between the host's edges, so the cell's own gap is narrower.", "r²SCAN": -0.54}, {"member": "12.5% of the Sn sites (1.5×10²¹ cm⁻³)", "note": "In HSE06, r²SCAN, TASK and LAK it has a moment. In HSE06, r²SCAN, TASK and LAK other states lie between the host's edges, so the cell's own gap is narrower.", "r²SCAN": -0.55}, {"member": "25% of the Sn sites (3.1×10²¹ cm⁻³)", "note": "In HSE06, r²SCAN, TASK and LAK it has a moment. In HSE06, r²SCAN, TASK and LAK other states lie between the host's edges, so the cell's own gap is narrower.", "r²SCAN": -0.55}]}]}